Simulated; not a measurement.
{"formula": "YSb2", "space_group": "Cmce", "property": "relaxed structure and formation energy", "method": {"name": "r²SCAN+rVV10", "program": "dft"}, "notes": ["A learned potential took the relaxation's first steps, and DFT finished it. No distortion of lower symmetry was looked for, except any that an order of spins or orbitals brings, so the crystal may be unstable against one.", "The values with spin–orbit coupling rest on a further run, with no atom moved. All the others leave it out.", "The hull is built from a list of measured and predicted phases of these elements, in the same method. Most of those were relaxed by a learned potential and then loosely by DFT, which in a few left the potential's cell as it was.", "In our tests the cohesive energies of 22 transition metals missed by 0.4 eV per atom on average, and a compound carries its elements' errors in proportion.", "The states at the Fermi level are averaged over about 0.1 eV.", "A label such as Sb1 counts that element's sites, in the structure's order.", "The formation energy is relative to hcp Y (ferromagnetic in r²SCAN+rVV10, unlike the real metal; the moments lower that metal by about 40 meV per Y atom) and rhombohedral Sb."], "values": {"formation_energy_eV_per_atom": -0.891, "energy_above_hull_meV_per_atom": 46, "cohesive_energy_eV_per_atom": 4.2, "band_gap_eV": 0.0, "states_at_fermi_level_per_eV_per_atom": 0.24, "unenhanced_sommerfeld_coefficient_mJ_per_K2_per_mol_of_atoms": 0.58, "density_g_per_cm3": 6.67, "volume_Å3_per_atom": 27.57, "magnetic_order": "none", "formation_energy_with_spin_orbit_eV_per_atom": -0.894, "band_gap_with_spin_orbit_eV": 0.0, "states_at_fermi_level_with_spin_orbit_per_eV_per_atom": 0.24, "dimensions_of_bonding": 3, "is_polar": false, "nearest_neighbours_Å": {"Sb–Sb": 2.83, "Y–Sb": 3.08}, "neighbours": {"Y": "9 Sb at 3.08 to 3.38 Å", "Sb1": "4 Sb (2 at 3.00 and 2 at 3.07 Å) and 4 Y (2 at 3.25 and 2 at 3.35 Å)", "Sb2": "1 Sb at 2.83 Å and 5 Y at 3.08 to 3.38 Å"}, "lowest_mixture_of_other_formulas": [{"formula": "YSb", "space_group": "Fm-3m", "share_of_atoms": 0.667, "formation_energy_eV_per_atom": -1.405, "structure_is_from": "the Materials Project"}, {"formula": "Sb", "share_of_atoms": 0.333}], "energy_above_that_mixture_meV_per_atom": 46}, "structure": {"cell": {"a": 6.139, "b": 5.996, "c": 17.972}, "sites": [["Y", "8f", 0, 0.1453, 0.1105], ["Sb", "8e", 0.25, 0.3761, 0.25], ["Sb", "8f", 0, 0.1399, 0.4367]], "relaxed_in": "r²SCAN+rVV10", "before_relaxation": {"source": "a calculated one from the Open Quantum Materials Database", "space_group": "Cmce", "cell": {"a": 6.204, "b": 6.059, "c": 17.871}, "sites": [["Y", "8f", 0, 0.1428, 0.1104], ["Sb", "8e", 0.25, 0.3739, 0.25], ["Sb", "8f", 0, 0.1394, 0.435]]}}, "notes_on_the_results": {"notes": ["Learned potentials relaxed some other structures of this formula and put them higher, and DFT didn't calculate them. The nearest is in space group C222, and is estimated to lie about 530 meV per atom higher.", "The relaxed crystal is itself among the listed phases, one built by analogy with a form of TbSb₂.", "No lower state came from starting with parallel spins.", "Its electrons could fill whole bands, but these overlap the next by at least 0.72 eV."], "on_the_method": {"known_error": "On compounds with a large volume per atom in our tests, it missed measured formation enthalpies by 0.06 eV per atom and volumes by 1.7% on average. Its competing phases and elements may have used any of our builds. Put on one zero, their energies agreed within 0.13 meV per atom in nine of ten, but about one magnetic run in fifty ended in another state."}}, "run_times": {"relaxation_and_ground_state": ["The learned potential PET-MAD, first guess at the structure, which DFT may not use (12 atoms): 12 s on 4 vCPUs (Intel Xeon).", "r²SCAN+rVV10 single point, 2 runs (12 atoms): 10 s (100 k-points, light settings) and 13 s (32 k-points, spin-polarised) on 4 vCPUs (Intel Xeon).", "r²SCAN+rVV10 single point, 3 runs (12 atoms): from 7 s (100 k-points, spin-polarised, light settings) to 24 s (256 k-points) on 16 vCPUs, summing to 45 s.", "r²SCAN+rVV10 relaxation, 2 runs (12 atoms): 13 s (144 k-points, 6 steps) and 33 s (256 k-points, 5 steps) on 16 vCPUs.", "r²SCAN+rVV10 single point with band energies, 4 runs (12 atoms, 196 k-points): from 5 s (bands at 15 k-points) to 42 s (bands at 401 k-points) on 16 vCPUs, summing to 83 s.", "r²SCAN+rVV10 single point with density of states (12 atoms, 98 k-points, 784-point k-mesh for the density of states): 39 s on 16 vCPUs (Intel Xeon).", "r²SCAN+rVV10+SOC single point with density of states (12 atoms, 98 k-points, 784-point k-mesh for the density of states): 70 s on 16 vCPUs (Intel Xeon).", "Together these used 78 vCPU-minutes."]}}